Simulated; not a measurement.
{"formula": "Sm4GaSbS9", "space_group": "Aea2", "property": "refractive index and optical absorption", "method": {"name": "r²SCAN by independent particles, moved to HSE06's gap, without excitons, local fields, phonons or spin–orbit coupling", "program": "our DFT code", "known_error": "We have no test with 4f electrons held in the core, and in our tests on 54 other crystals with direct gaps over 1.2 eV, it missed the refractive index measured below the gap by 3% on average."}, "notes": ["Local fields, which are strong in a molecule or a molecular ion, would lower the index most along its bonds, and can halve the birefringence. If p, d or f levels of Sb form a band edge, spin–orbit coupling mixes them, which can brighten a weak or forbidden transition, though not one that parity forbids. The 4f electrons of Sm are held in the core, so every transition from or to them is missing, and the real crystal can absorb light below these onsets.", "The onsets share the error of HSE06's gap. In our tests on six semiconductors with 4f electrons in the core, HSE06's gap was narrower than the measured one, mostly an edge of absorption, by 0.35 eV on average and by up to 0.6.", "Coordinates of k are in the reciprocal axes of the conventional cell.", "The remaining notes are on the crystal's structure and ground state.", "Sm is calculated as trivalent, with its 4f electrons held in the core, so their moment and levels are left out. Its PAW file is pslibrary's, regenerated with an added f projector that was set by agreement with VASP.", "Sm's empty 4f level may really lie below the conduction band, and narrow the gap.", "The gap in r²SCAN is usually too narrow, unless a real 4f level lies inside it.", "The ground state's values with spin–orbit coupling are our DFT code's without it, plus the changes that VASP finds in r²SCAN, since our DFT code can't add it with our PAW files that hold 4f electrons in the core."], "caution": "Some of these results are doubtful; see the notes after them.", "structure": {"cell": {"a": 13.695, "b": 14.084, "c": 14.335}, "sites": [["Sm", "8b", 0.1, 0.1726, 0], ["Sm", "8b", 0.1042, 0.1105, 0.45], ["Sm", "8b", 0.1836, 0.1663, 0.7178], ["Sm", "8b", 0.1864, 0.391, 0.4904], ["Ga", "8b", 0.0917, 0.3956, 0.2271], ["Sb", "8b", 0.1137, 0.4218, 0.7636], ["S", "4a", 0, 0, 0.0067], ["S", "4a", 0, 0, 0.6375], ["S", "8b", 0.0081, 0.1922, 0.8203], ["S", "8b", 0.0692, 0.2533, 0.5752], ["S", "8b", 0.0806, 0.0927, 0.2533], ["S", "8b", 0.1001, 0.4094, 0.9342], ["S", "8b", 0.1883, 0.303, 0.1328], ["S", "8b", 0.1986, 0.4863, 0.3133], ["S", "8b", 0.2454, 0.2332, 0.3853], ["S", "8b", 0.2473, 0.0581, 0.0702]], "relaxed_in": "r²SCAN", "starting_structure": "a measured one from the Crystallography Open Database"}, "values": {"refractive_index_at_long_wavelengths": 2.64, "electronic_permittivity": 6.98, "refractive_index_at_589_nm": 2.83, "refractive_index_at_589_nm_by_polarisation": {"along a": 2.92, "along b": 2.83, "along c": 2.75}, "birefringence_at_long_wavelengths": 0.122, "birefringence_at_589_nm": 0.162, "abbe_number": 11, "onset_of_direct_absorption_at_1_per_μm_eV": 3.17, "onset_above_band_gap_eV": 0.09, "onset_of_direct_absorption_at_10_per_μm_eV": 3.35, "direct_absorption_at_589_nm_per_μm": 0, "efficiency_of_an_ideal_solar_cell_0.5_μm_thick_by_direct_absorption_percent": 3.0}, "ground_state": {"method": "r²SCAN", "program": "our DFT code", "energy_above_hull_meV_per_atom": 0, "magnetic_order_without_4f_moments": "none"}, "notes_on_the_results": {"notes": ["Every transition is moved up by 0.52 eV, which makes the least direct gap 3.13 eV, as in HSE06. The band gap in HSE06 is 3.08 eV, and without phonons nothing is absorbed between the two.", "The transition across r²SCAN's least direct gap, at the zone-boundary point k = (0, 0, 1), is forbidden or nearly so: its Kane energy 2|p|²/m is under 0.01 eV. The first transition at that point whose mean Kane energy is 1 eV or more lies 0.21 eV higher.", "The polarisations' onsets lie close together: their spread, from where one reaches 1 per μm to where all do, is 0.03 eV.", "Up to 10 eV, the mean ε₂, smoothed by 0.1 eV, has a peak of 9.8 at 5.5 eV.", "Sunlight (AM1.5G) offers 1.5 mA/cm² above the band gap of 3.08 eV, of which a film 500 nm thick on a mirror, with no reflection at its front, absorbs 1.2 by direct transitions. With only the radiative loss of a perfect absorber with that gap, a film's efficiency would be 3.0%.", "Spin–orbit coupling, which is left out, narrows the least direct gap by an estimated 0.06 eV, and may move the onsets by as much."]}, "run_times": {"this_property": ["Our DFT code, HSE06 single point with band energies (60 atoms, 4 k-points, bands at 4 k-points): 20 min on 32 vCPUs (AMD EPYC).", "Our DFT code, r²SCAN single point with independent-particle optics, 2 runs (60 atoms, 16 k-points): 70 s (1 k-point for the optics, 194 empty bands) and 28 min (335 empty bands, k·p interpolation between the k-points) on 16 vCPUs (AMD EPYC).", "Together these used 19 vCPU-hours."]}}